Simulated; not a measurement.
{"material": "Hf0.5Zr0.5O2 with Sc on 12.5% of the cation sites and Nb on 12.5% of the cation sites, stress-free", "wanted": "its permittivity, stiffness and piezoelectric constants", "series": ["Hf0.5Zr0.5O2 with 4 X on cation sites and 4 Nb on cation sites, in a cell of 32 formula units, stress-free: the element X changes", "Hf0.5Zr0.5O2 with n Sc on cation sites and n Nb on cation sites, in a cell of 32 formula units, stress-free: the number n changes", "Fluorite oxides with 4 Sc on cation sites and 4 Nb on cation sites, in a cell of 32 formula units, stress-free: the host changes"], "method": "Plane-wave PAW DFT in our DFT code, at 0 K, in a neutral periodic cell of 32 formula units, Hf12Zr12Sc4Nb4O64, with a smooth cutoff centred at 570 eV (510 in HSE06). Structures were searched with the learned potential PET-MAD, and relaxed on the forces of r²SCAN+rVV10. The cations are in one fixed quasi-random arrangement. The search for the tetragonal phase leans against forms in which Hf and Zr lose their eighth bond, so such a form can lie lower. The cell's edges are relaxed and its angles held, but for the monoclinic one. Values in r²SCAN, PBEsol, LDA and HSE06 are each relaxed again in that functional, on its own lattice. Gaps are between the last filled and the first empty level on four k-points that include Γ, after a search for lower electronic states. Optical permittivities and Born charges are by perturbation theory, on k-points that our DFT code refines. The ions' harmonic response, the stiffness and the Berry phases are by finite differences on the k-point (¼, ¼, ¼), and in HSE06 on those four points.", "definitions": "Permittivities are relative and at fixed strain, stiffnesses are at fixed field, and piezoelectric constants are the proper ones. All are those of one domain, with no part from moving walls, hopping defects or a change of phase. Axes 1, 2 and 3 are x, y and z, which lie along or near each cell's a, b and c. In the polar phase a is the long axis, and c points along the polarisation as counted from the fluorite structure. The tetragonal phase has a cell like the fluorite's, and its fourfold axis is that of its largest shift, which is usually a. d33f is along c, with the plane across it clamped. A mean is a third of the trace. The effective polar frequency is that at which one vibration with all the Born charges' strength would give the ions' part of the permittivity. The shifts are means along axis 3, for a field or a strain along it, and linearity is tested only there. Coordinations are Hoppe's effective ones.", "known_errors": ["Mean errors of r²SCAN+rVV10 against measurements at room temperature, with marks that were set beforehand: monoclinic and polar fluorites' static permittivity, 17% on 4 values (mark 25%); bulk yttria-stabilised zirconia's static permittivity, 21% on 4 values (mark 20%) and 44% on 1 change with doping, which misses; doped tetragonal and cubic films' static permittivity, 41% on 6 values (mark 25%), which misses; yttria-stabilised zirconia's optical permittivity, 9% on 1 value (mark 10%).", "For HfO2 and its alloys alone, the sizes were off by these amounts: static permittivity −31 to +145% (8 values).", "For ZrO2 and its alloys alone, the sizes were off by these amounts: static permittivity −11 to +27% (6 values); optical permittivity +9% (1 value).", "Laboratories differ by up to about half on these permittivities. Stiffnesses, piezoelectric constants, strained films and uncompensated vacancies weren't checked against measurements.", "Against denser k-meshes, in one or two doped cells, the semilocal permittivities, stiffnesses and e33 moved by 0.2% at most, and the shears' e by under 2%, but the one k-point splits tetragonal HfO2's two equal principal values by up to 6%.", "In 16 polar cells VASP, along our DFT code's patterns of shifts, differed on average by 2.9% in the ions' part of ε33, 3.7% in e33 and 0.6% in C33.", "In 3 doped hafnias, the standard deviation between two or three quasi-random arrangements was 0 to 2% in the monoclinic phase's mean static permittivity, 1 to 5% in the polar one's, 18 to 39% in the tetragonal one's and 7 to 43% in e33.", "In 5 doped zirconias, the standard deviation between two or three quasi-random arrangements was 0 to 1% in the monoclinic phase's mean static permittivity, 1 to 10% in the polar one's, 2 to 7% in the tetragonal one's and 3 to 32% in e33."], "doubts": ["Some of these results are doubtful; see the notes after them."], "phases": {"polar orthorhombic (Pca2₁)": {"mean_static_permittivity": {"r²SCAN+rVV10": 24.7, "r²SCAN": 25.7, "PBEsol": 26.2, "LDA": 24.4, "HSE06": 24.8}, "static_permittivity_11_22_33": {"r²SCAN+rVV10": [21.7, 26.6, 25.8], "r²SCAN": [22.2, 27.8, 27.1], "PBEsol": [23.1, 28.7, 26.7], "LDA": [21.8, 26.7, 24.6], "HSE06": [21.2, 26.8, 26.4]}, "mean_optical_permittivity": {"r²SCAN+rVV10": 5.09, "r²SCAN": 5.06, "PBEsol": 5.55, "LDA": 5.56, "HSE06": 4.68}, "e33_C_per_m2": {"r²SCAN+rVV10": -1.56, "r²SCAN": -1.49, "PBEsol": -1.48, "LDA": -1.61, "HSE06": -1.53}, "e31_C_per_m2": {"r²SCAN+rVV10": -2.14, "r²SCAN": -2.59, "PBEsol": -2.04, "LDA": -1.56, "HSE06": -2.77}, "e32_C_per_m2": {"r²SCAN+rVV10": -1.88, "r²SCAN": -1.95, "PBEsol": -1.78, "LDA": -1.65, "HSE06": -1.92}, "e15_C_per_m2": {"r²SCAN+rVV10": -0.36, "r²SCAN": -0.46, "PBEsol": -0.37, "LDA": -0.27, "HSE06": -0.5}, "e24_C_per_m2": {"r²SCAN+rVV10": 0.71, "r²SCAN": 0.7, "PBEsol": 0.75, "LDA": 0.75, "HSE06": 0.6}, "d33_pm_per_V": {"r²SCAN+rVV10": -2.1, "r²SCAN": -1.6, "PBEsol": -2.0, "LDA": -2.7, "HSE06": -1.7}, "d31_pm_per_V": {"r²SCAN+rVV10": -4.4, "r²SCAN": -6.7, "PBEsol": -4.3, "LDA": -2.2, "HSE06": -8.0}, "d32_pm_per_V": {"r²SCAN+rVV10": -2.7, "r²SCAN": -2.6, "PBEsol": -2.6, "LDA": -2.4, "HSE06": -2.2}, "d15_pm_per_V": {"r²SCAN+rVV10": -4.1, "r²SCAN": -5.6, "PBEsol": -4.4, "LDA": -2.8, "HSE06": -6.4}, "d24_pm_per_V": {"r²SCAN+rVV10": 8.0, "r²SCAN": 8.1, "PBEsol": 9.1, "LDA": 8.6, "HSE06": 6.7}, "d33f_pm_per_V": {"r²SCAN+rVV10": -4.15, "r²SCAN": -3.96, "PBEsol": -4.07, "LDA": -4.27, "HSE06": -3.97}, "C11_C22_C33_GPa": {"r²SCAN+rVV10": [359, 386, 377], "r²SCAN": [323, 382, 379], "PBEsol": [347, 371, 363], "LDA": [396, 393, 376], "HSE06": [306, 391, 387]}, "C23_C13_C12_GPa": {"r²SCAN+rVV10": [123, 99, 134], "r²SCAN": [120, 86, 118], "PBEsol": [121, 100, 133], "LDA": [131, 120, 158], "HSE06": [121, 77, 111]}, "C44_C55_C66_GPa": {"r²SCAN+rVV10": [89, 88, 128], "r²SCAN": [87, 80, 121], "PBEsol": [82, 82, 121], "LDA": [88, 93, 133], "HSE06": [89, 77, 120]}, "Hill_bulk_and_shear_moduli_GPa": {"r²SCAN+rVV10": [203, 110], "r²SCAN": [191, 106], "PBEsol": [198, 104], "LDA": [220, 111], "HSE06": [187, 106]}, "gap_eV": {"r²SCAN+rVV10": 3.45, "r²SCAN": 3.47, "PBEsol": 3.04, "LDA": 3.04, "HSE06": 4.67}, "lattice_constants_A": {"r²SCAN+rVV10": [5.233, 5.009, 5.042], "r²SCAN": [5.253, 5.021, 5.058], "PBEsol": [5.224, 5.004, 5.035], "LDA": [5.177, 4.966, 4.991], "HSE06": [5.244, 5.015, 5.051]}, "what_explains_them_in_r²SCAN+rVV10": {"volume_per_cation_site_A3": 33.05, "density_g_per_cm3": 7.556, "by_element": {"Sc": {"coordination": 6.6, "bond_A": 2.152, "bader_charge_e": 2.13, "mean_born_charge_e": 4.05, "shift_against_O_pm_per_MV_per_cm": 0.91, "shift_against_O_pm_per_percent_of_strain": -1.3}, "Hf": {"coordination": 6.7, "bond_A": 2.129, "bader_charge_e": 2.73, "mean_born_charge_e": 5.29, "shift_against_O_pm_per_MV_per_cm": 0.8, "shift_against_O_pm_per_percent_of_strain": -1.1}, "Zr": {"coordination": 6.7, "bond_A": 2.139, "bader_charge_e": 2.69, "mean_born_charge_e": 5.38, "shift_against_O_pm_per_MV_per_cm": 0.83, "shift_against_O_pm_per_percent_of_strain": -1.14}, "Nb": {"coordination": 6.4, "bond_A": 2.04, "bader_charge_e": 2.88, "mean_born_charge_e": 6.24, "shift_against_O_pm_per_MV_per_cm": 0.81, "shift_against_O_pm_per_percent_of_strain": -0.99}, "O": {"coordination": 3.3, "bond_A": 2.12, "bader_charge_e": -1.33, "mean_born_charge_e": -2.65}}, "largest_shear_stress_that_the_held_shape_leaves_GPa": 0.4, "anions'_mean_polar_shift_A": 0.287, "effective_polar_frequency_per_cm": 306, "ions'_part_of_the_permittivity_33": {"linear": 20.9, "between fields of ±1 MV/cm": 20.9}, "with_the_ions_clamped": {"e33_C_per_m2": 0.65, "C33_GPa": 436}, "ions'_part_of_e33_C_per_m2": {"linear": -2.22, "between strains of ±0.5%": -2.22}}}, "tetragonal (P4₂/nmc)": {"mean_static_permittivity": {"r²SCAN+rVV10": 51.2, "r²SCAN": 49.0, "PBEsol": 56.2, "LDA": 43.9, "HSE06": 45.7}, "static_permittivity's_principal_values": {"r²SCAN+rVV10": [19.1, 56.4, 78.1], "r²SCAN": [19.3, 49.9, 77.9], "PBEsol": [20.5, 56.9, 91.0], "LDA": [21.0, 52.0, 58.6], "HSE06": [19.3, 42.6, 75.1]}, "mean_optical_permittivity": {"r²SCAN+rVV10": 5.05, "r²SCAN": 5.0, "PBEsol": 5.51, "LDA": 5.55, "HSE06": 4.64}, "Hill_bulk_and_shear_moduli_GPa": {"r²SCAN+rVV10": [167, 45]}, "gap_eV": {"r²SCAN+rVV10": 3.77, "r²SCAN": 3.76, "PBEsol": 3.33, "LDA": 3.16, "HSE06": 4.99}, "lattice_constants_A": {"r²SCAN+rVV10": [5.181, 5.059, 5.047], "r²SCAN": [5.22, 5.07, 5.062], "PBEsol": [5.168, 5.053, 5.04], "LDA": [5.013, 5.093, 4.998], "HSE06": [5.215, 5.061, 5.058]}, "share_of_Hf_and_Zr_with_eight_bonds_of_those_that_vacancies_allow": {"r²SCAN+rVV10": 0.92, "r²SCAN": 0.83, "PBEsol": 0.92, "LDA": 1.0, "HSE06": 0.62}, "what_explains_them_in_r²SCAN+rVV10": {"volume_per_cation_site_A3": 33.07, "density_g_per_cm3": 7.551, "by_element": {"Sc": {"coordination": 6.4, "bond_A": 2.16, "bader_charge_e": 2.14, "mean_born_charge_e": 4.07, "shift_against_O_pm_per_MV_per_cm": 3.19}, "Hf": {"coordination": 6.6, "bond_A": 2.136, "bader_charge_e": 2.74, "mean_born_charge_e": 5.35, "shift_against_O_pm_per_MV_per_cm": 3.27}, "Zr": {"coordination": 6.6, "bond_A": 2.146, "bader_charge_e": 2.7, "mean_born_charge_e": 5.44, "shift_against_O_pm_per_MV_per_cm": 3.63}, "Nb": {"coordination": 4.8, "bond_A": 1.95, "bader_charge_e": 2.85, "mean_born_charge_e": 6.1, "shift_against_O_pm_per_MV_per_cm": 1.66}, "O": {"coordination": 3.1, "bond_A": 2.115, "bader_charge_e": -1.33, "mean_born_charge_e": -2.66}}, "anions'_mean_tetragonal_shift_along_a_b_c_A": [0.28, 0.08, 0.02], "effective_polar_frequency_per_cm": 199, "ions'_part_of_the_permittivity_33": {"linear": 72.7, "between fields of ±1 MV/cm": 78.3}}}, "monoclinic (P2₁/c)": {"mean_static_permittivity": {"r²SCAN+rVV10": 20.0, "r²SCAN": 20.4, "PBEsol": 21.0, "LDA": 19.9, "HSE06": 19.6}, "static_permittivity's_principal_values": {"r²SCAN+rVV10": [16.1, 21.1, 22.9], "r²SCAN": [16.5, 21.3, 23.3], "PBEsol": [16.9, 21.9, 24.1], "LDA": [16.0, 20.8, 22.9], "HSE06": [16.1, 20.3, 22.3]}, "mean_optical_permittivity": {"r²SCAN+rVV10": 4.93, "r²SCAN": 4.89, "PBEsol": 5.35, "LDA": 5.37, "HSE06": 4.53}, "Hill_bulk_and_shear_moduli_GPa": {"r²SCAN+rVV10": [173, 95]}, "gap_eV": {"r²SCAN+rVV10": 3.29, "r²SCAN": 3.28, "PBEsol": 2.85, "LDA": 2.87, "HSE06": 4.45}, "lattice_constants_A": {"r²SCAN+rVV10": [5.251, 5.081, 5.182], "r²SCAN": [5.291, 5.106, 5.177], "PBEsol": [5.258, 5.083, 5.168], "LDA": [5.199, 5.037, 5.137], "HSE06": [5.292, 5.109, 5.157]}, "what_explains_them_in_r²SCAN+rVV10": {"angles_deg": [90.0, 90.0, 99.2], "volume_per_cation_site_A3": 34.12, "density_g_per_cm3": 7.318, "by_element": {"Sc": {"coordination": 6.4, "bond_A": 2.14, "bader_charge_e": 2.12, "mean_born_charge_e": 3.98, "shift_against_O_pm_per_MV_per_cm": 0.63}, "Hf": {"coordination": 6.7, "bond_A": 2.125, "bader_charge_e": 2.72, "mean_born_charge_e": 5.24, "shift_against_O_pm_per_MV_per_cm": 0.54}, "Zr": {"coordination": 6.7, "bond_A": 2.134, "bader_charge_e": 2.68, "mean_born_charge_e": 5.31, "shift_against_O_pm_per_MV_per_cm": 0.56}, "Nb": {"coordination": 6.5, "bond_A": 2.04, "bader_charge_e": 2.88, "mean_born_charge_e": 6.23, "shift_against_O_pm_per_MV_per_cm": 0.58}, "O": {"coordination": 3.4, "bond_A": 2.119, "bader_charge_e": -1.33, "mean_born_charge_e": -2.62}}, "largest_shear_stress_that_the_held_shape_leaves_GPa": 0.6, "effective_polar_frequency_per_cm": 344, "ions'_part_of_the_permittivity_33": {"linear": 16.1, "between fields of ±1 MV/cm": 16.1}}}}, "changes": {"from": "Hf0.5Zr0.5O2, stress-free", "the polar phase's mean static permittivity": {"r²SCAN+rVV10": 1.8, "r²SCAN": 2.1, "PBEsol": 2.0, "LDA": 1.7, "HSE06": 2.1, "methods_agree_on_the_sign": "yes"}, "the polar phase's e33, in C/m²": {"r²SCAN+rVV10": -0.04, "r²SCAN": -0.12, "PBEsol": -0.04, "LDA": 0.0, "HSE06": -0.18, "methods_agree_on_the_sign": "too close to tell"}, "the polar phase's d33 with its plane clamped, in pm/V": {"r²SCAN+rVV10": -0.27, "r²SCAN": -0.48, "PBEsol": -0.25, "LDA": -0.11, "HSE06": -0.65, "methods_agree_on_the_sign": "yes"}, "the tetragonal phase's mean static permittivity": {"r²SCAN+rVV10": -9.0, "r²SCAN": -28.3, "PBEsol": -7.2, "LDA": -2.3, "HSE06": -17.2, "methods_agree_on_the_sign": "yes"}, "the monoclinic phase's mean static permittivity": {"r²SCAN+rVV10": 1.5, "r²SCAN": 1.6, "PBEsol": 1.6, "LDA": 1.4, "HSE06": 1.5, "methods_agree_on_the_sign": "yes"}}, "r²SCAN+rVV10_structure_of_the_polar_phase": {"cell_A": [[10.466, 0.0, 0.0], [0.0, 10.019, 0.0], [0.0, 0.0, 10.085]], "fractional_positions": {"Sc": "0.9847 0.9935 0.9971; 0.5137 0.7563 0.7436; 0.4805 0.4971 0.4990; 0.2314 0.2522 0.9971", "Hf": "0.9826 0.9908 0.4997; 0.0130 0.7614 0.2475; 0.9848 0.4923 0.4999; 0.0178 0.2571 0.7501; 0.7289 0.7580 0.5019; 0.7352 0.2597 0.4996; 0.5154 0.7587 0.2508; 0.4834 0.4912 0.0004; 0.5157 0.2607 0.7491; 0.2643 0.9922 0.2448; 0.2349 0.7603 0.0014; 0.2353 0.7603 0.5020", "Zr": "0.0133 0.7599 0.7489; 0.9882 0.4916 0.9988; 0.0202 0.2555 0.2467; 0.7646 0.9898 0.7533; 0.7670 0.9907 0.2497; 0.7348 0.7612 0.0017; 0.7669 0.4926 0.2484; 0.7351 0.2559 0.0022; 0.4837 0.9895 0.9977; 0.4851 0.9899 0.5057; 0.2649 0.9894 0.7530; 0.2353 0.2592 0.5032", "Nb": "0.7655 0.4907 0.7503; 0.5163 0.2611 0.2522; 0.2706 0.4905 0.7533; 0.2670 0.4906 0.2509", "O": "0.8668 0.8503 0.8730; 0.8812 0.8549 0.6240; 0.8664 0.8540 0.3760; 0.8806 0.8526 0.1265; 0.9328 0.5836 0.8104; 0.8144 0.5874 0.5749; 0.9353 0.5909 0.3201; 0.8164 0.5879 0.0666; 0.8609 0.3599 0.8700; 0.8853 0.3562 0.6248; 0.8658 0.3575 0.3753; 0.8868 0.3558 0.1224; 0.9308 0.0918 0.8162; 0.8143 0.0895 0.5652; 0.9340 0.0893 0.3208; 0.8135 0.0879 0.0693; 0.6187 0.8885 0.8747; 0.6316 0.8966 0.6244; 0.6157 0.8964 0.3746; 0.6302 0.8944 0.1263; 0.6877 0.6461 0.8137; 0.5645 0.6631 0.5615; 0.6829 0.6603 0.3184; 0.5654 0.6585 0.0693; 0.6167 0.3977 0.8740; 0.6427 0.3961 0.6295; 0.6083 0.3886 0.3735; 0.6333 0.3933 0.1262; 0.6792 0.1593 0.8238; 0.5660 0.1647 0.5694; 0.6824 0.1664 0.3138; 0.5621 0.1641 0.0786; 0.3650 0.8541 0.8765; 0.3791 0.8533 0.6240; 0.3662 0.8597 0.3728; 0.3832 0.8506 0.1248; 0.4279 0.5859 0.8195; 0.3110 0.5892 0.5802; 0.4268 0.5890 0.3131; 0.3132 0.5851 0.0744; 0.3640 0.3585 0.8733; 0.3824 0.3569 0.6268; 0.3621 0.3578 0.3683; 0.3918 0.3564 0.1310; 0.4345 0.0909 0.8174; 0.3168 0.0889 0.5673; 0.4379 0.1029 0.3165; 0.3169 0.0849 0.0685; 0.1180 0.8872 0.8749; 0.1313 0.8957 0.6236; 0.1159 0.8896 0.3747; 0.1361 0.8906 0.1273; 0.1851 0.6478 0.8168; 0.0652 0.6635 0.5627; 0.1877 0.6508 0.3139; 0.0642 0.6625 0.0648; 0.1191 0.3961 0.8726; 0.1366 0.4005 0.6285; 0.1209 0.3990 0.3751; 0.1415 0.4012 0.1296; 0.1821 0.1596 0.8136; 0.0642 0.1643 0.5668; 0.1855 0.1578 0.3221; 0.0667 0.1621 0.0712"}}, "notes_on_the_results": {"doubts": ["In HSE06 the tetragonal cell has distorted with the cell's own period, and only 62% of the Hf and Zr that could have eight bonds keep them. That can halve its permittivity. The other methods are in a less distorted form."]}, "run_times": ["one phase's search with PET-MAD, and its r²SCAN+rVV10 relaxations in our DFT code, 6 runs (96 atoms): 127 to 518 s each on 8 vCPUs (AMD EPYC).", "r²SCAN+rVV10 relaxations and responses to fields and strains, for 3 phases, in our DFT code (96 atoms): 3,530 s on 16 vCPUs (AMD EPYC).", "the phases relaxed again in r²SCAN, in our DFT code, with steps from PET-MAD (96 atoms): 278 s on 8 vCPUs (AMD EPYC).", "r²SCAN relaxations and responses to fields and strains, for 3 phases, in our DFT code (96 atoms): 1,742 s on 16 vCPUs (AMD EPYC).", "the phases relaxed again in PBEsol, in our DFT code, with steps from PET-MAD (96 atoms): 171 s on 8 vCPUs (AMD EPYC).", "PBEsol relaxations and responses to fields and strains, for 3 phases, in our DFT code (96 atoms): 1,565 s on 16 vCPUs (AMD EPYC).", "the phases relaxed again in LDA, in our DFT code, with steps from PET-MAD (96 atoms): 242 s on 8 vCPUs (AMD EPYC).", "LDA relaxations and responses to fields and strains, for 3 phases, in our DFT code (96 atoms): 1,261 s on 16 vCPUs (AMD EPYC).", "HSE06 relaxations and responses to fields and strains, for 3 phases, in our DFT code (96 atoms): 531 s on one H200."]}